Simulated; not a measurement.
{"formula": "C16H15NOS", "space_group": "Cc", "property": "relaxed structure and formation energy", "method": {"name": "r²SCAN+rVV10", "program": "dft", "known_error": "On molecular and organic crystals with hydrogen in our tests, none with a Hubbard U, it put 14 formation energies 0.1 eV per atom below their measured enthalpies, and made volumes 5% too small, on average. Its competing phases and elements may have used any of our builds. Put on one zero, their energies agreed within 0.13 meV per atom in nine of ten, but about one magnetic run in fifty ended in another state."}, "notes": ["The hull is built from a list of measured and predicted phases of these elements, in the same method. Most of those were relaxed by a learned potential and then loosely by DFT, which in a few left the potential's cell as it was.", "The formation energy leaves out zero-point energy, which matters with so much hydrogen.", "The cohesive energy is relative to free atoms, and not to free molecules.", "An organic compound can lie far above the hull and still keep, since its bonds change only over high barriers.", "The groups are judged by their atoms' distances, and leave out bonds to metals.", "A label such as C1 counts that element's sites, in the structure's order.", "The formation energy is relative to graphite, H₂ molecules, O₂ molecules, N₂ molecules and orthorhombic S₈.", "Our list of phases has no other structure of this formula, so none was compared.", "In a crystal of molecules, the gap in r²SCAN+rVV10 was typically 35 to 45% narrower than by G₀W₀ in our tests."], "structure": {"cell": {"a": 11.72, "b": 13.995, "c": 7.632, "beta": 89.88}, "sites": [["C", "4a", 0, 0.0462, 0], ["C", "4a", 0.0369, 0.177, 0.7996], ["C", "4a", 0.0392, 0.3203, 0.4423], ["C", "4a", 0.0508, 0.2263, 0.3438], ["C", "4a", 0.0745, 0.4094, 0.7114], ["C", "4a", 0.0759, 0.1061, 0.9134], ["C", "4a", 0.1252, 0.2399, 0.7055], ["C", "4a", 0.1252, 0.3796, 0.8867], ["C", "4a", 0.1525, 0.173, 0.4081], ["C", "4a", 0.1906, 0.1796, 0.577], ["C", "4a", 0.2, 0.2943, 0.8379], ["C", "4a", 0.2891, 0.1236, 0.6095], ["C", "4a", 0.3239, 0.0746, 0.4638], ["C", "4a", 0.3435, 0.3752, 0.3562], ["C", "4a", 0.3833, 0.4445, 0.4714], ["C", "4a", 0.42, 0.3143, 0.2715], ["H", "4a", 0.032, -0.0077, 0.0895], ["H", "4a", 0.0541, 0.2424, 0.2041], ["H", "4a", 0.0578, 0.3586, 0.9782], ["H", "4a", 0.1291, 0.4606, 0.6428], ["H", "4a", 0.1666, 0.0965, 0.9334], ["H", "4a", 0.1732, 0.4377, 0.9461], ["H", "4a", 0.2247, 0.2499, 0.9491], ["H", "4a", 0.2774, 0.3183, 0.7703], ["H", "4a", 0.2527, 0.3678, 0.3325], ["H", "4a", 0.3348, 0.12, 0.7325], ["H", "4a", 0.3245, 0.4913, 0.54], ["H", "4a", 0.3942, 0.025, 0.4511], ["H", "4a", 0.3879, 0.2589, 0.1855], ["H", "4a", 0.4725, 0.3156, 0.8649], ["H", "4a", 0.4901, 0.0587, 0.2207], ["O", "4a", 0.0036, 0.3934, 0.3702], ["N", "4a", 0.0711, 0.32, 0.6113], ["S", "4a", 0.2371, 0.0976, 0.2877]], "relaxed_in": "r²SCAN+rVV10", "before_relaxation": {"source": "a measured one from the Crystallography Open Database", "space_group": "Cc", "cell": {"a": 12.036, "b": 14.203, "c": 7.823, "beta": 91.4}, "sites": [["C", "4a", 0, 0.0501, 0], ["C", "4a", 0.0402, 0.1789, 0.8088], ["C", "4a", 0.0411, 0.3211, 0.4632], ["C", "4a", 0.0543, 0.2309, 0.3626], ["C", "4a", 0.0746, 0.4061, 0.7318], ["C", "4a", 0.0757, 0.107, 0.9188], ["C", "4a", 0.1272, 0.2396, 0.7199], ["C", "4a", 0.1285, 0.3762, 0.8995], ["C", "4a", 0.1519, 0.1762, 0.4289], ["C", "4a", 0.189, 0.1803, 0.5942], ["C", "4a", 0.2012, 0.2926, 0.8509], ["C", "4a", 0.2845, 0.1236, 0.626], ["C", "4a", 0.3167, 0.077, 0.484], ["C", "4a", 0.351, 0.3675, 0.3621], ["C", "4a", 0.3883, 0.437, 0.4736], ["C", "4a", 0.4268, 0.3096, 0.2811], ["H", "4a", 0.0253, 0.0027, 0.0732], ["H", "4a", 0.0642, 0.2458, 0.243], ["H", "4a", 0.073, 0.3576, 0.9807], ["H", "4a", 0.1171, 0.4556, 0.6785], ["H", "4a", 0.1514, 0.0972, 0.9379], ["H", "4a", 0.1731, 0.4268, 0.9486], ["H", "4a", 0.2188, 0.2536, 0.9495], ["H", "4a", 0.2697, 0.3135, 0.8002], ["H", "4a", 0.2752, 0.3595, 0.3413], ["H", "4a", 0.3207, 0.1189, 0.732], ["H", "4a", 0.3377, 0.4747, 0.53], ["H", "4a", 0.3772, 0.0364, 0.4814], ["H", "4a", 0.401, 0.2626, 0.2075], ["H", "4a", 0.4875, 0.3069, 0.8714], ["H", "4a", 0.4994, 0.0718, 0.2483], ["O", "4a", 0.0013, 0.3923, 0.3959], ["N", "4a", 0.0748, 0.3198, 0.6272], ["S", "4a", 0.2324, 0.102, 0.3099]]}}, "values": {"formation_energy_eV_per_atom": -0.075, "energy_above_hull_meV_per_atom": 166, "cohesive_energy_eV_per_atom": 5.05, "band_gap_eV": 3.79, "gap_is_direct": false, "least_direct_gap_eV": 3.83, "density_g_per_cm3": 1.43, "volume_Å3_per_atom": 9.2, "magnetic_order": "none", "covalent_groups_of_non_metals_per_formula_unit": {"C16H15NOS": 1}, "dimensions_of_bonding": 0, "is_polar": true, "nearest_neighbours_Å": {"C–H": 1.08, "C–O": 1.23, "C–N": 1.34, "C–C": 1.37, "C–S": 1.71}, "neighbours": {"C1, C6, C12, C14, C15 and C16": "1 H at 1.08 to 1.09 Å and 2 C at 1.37 to 1.42 Å (C–C–C 112 to 121°)", "C2 and C10": "3 C at 1.37 to 1.54 Å", "C3": "1 O at 1.23 Å, 1 N at 1.34 Å (O–C–N 122°) and 1 C at 1.52 Å", "C4, C8 and C11": "2 H at 1.09 to 1.10 Å (106 to 109° apart) and 2 C at 1.49 to 1.54 Å (C–C–C 103 to 110°)", "C5": "2 H at 1.09 Å (107° apart), 1 N at 1.47 Å and 1 C at 1.52 Å (N–C–C 104°)", "C7": "1 N at 1.48 Å and 3 C (1 at 1.50 and 2 at 1.54 Å)", "C9": "2 C at 1.37 and 1.49 Å (123° apart) and 1 S at 1.71 Å", "C13": "1 H at 1.08 Å, 1 C at 1.37 Å and 1 S at 1.72 Å (C–C–S 111°)", "H1, H2, H3, H4, H5, H6, H7, H8, H9, H10, H11, H12, H13, H14 and H15": "1 C at 1.08 to 1.10 Å", "O": "1 C at 1.23 Å", "N": "3 C (1 at 1.34, 1 at 1.47 and 1 at 1.48 Å)", "S": "2 C at 1.71 and 1.72 Å (92° apart)"}, "lowest_mixture_of_other_formulas": [{"formula": "C", "share_of_atoms": 0.404}, {"formula": "CH4", "space_group": "I-43m", "share_of_atoms": 0.331, "formation_energy_eV_per_atom": -0.258, "structure_is_from": "the Materials Project"}, {"formula": "(NH4)2S", "space_group": "Fm-3m", "share_of_atoms": 0.121, "formation_energy_eV_per_atom": -0.377, "structure_is_from": "OQMD"}, {"formula": "H2O", "space_group": "R-3", "share_of_atoms": 0.088, "formation_energy_eV_per_atom": -1.067, "structure_is_from": "the Materials Project"}, {"formula": "(NH4)2S5", "space_group": "P2_1/c", "share_of_atoms": 0.055, "formation_energy_eV_per_atom": -0.3, "structure_is_from": "the Materials Project"}], "energy_above_that_mixture_meV_per_atom": 166}, "measured": ["Measured at an unlisted temperature: a = 12.036 Å, b = 14.203 Å, c = 7.823 Å and β = 91.40° (Chem.Commun., 2013; COD 7109081). The relaxed volume is 6.4% smaller. In the measured cell, the relaxed fractional coordinates put every atom but H within 0.16 Å of its measured place, and every H within 0.34 Å. A measured place of H is often rough, above all where it was found with X-rays, which hardly see H and put it too near the atom that it is bonded to."], "notes_on_the_results": {"notes": ["DFT reaches this structure both by itself and after a learned potential has taken the relaxation's first steps. No distortion of lower symmetry was looked for, except any that an order of spins or orbitals brings, so the crystal may be unstable against one.", "Its volume ends 6% smaller than in the measured structure from which it began. The calculation leaves out thermal and zero-point expansion.", "The strongest bonds, judged by their lengths, form separate C₁₆H₁₅ONS groups, and the shortest contact between those is H–H at 2.13 Å. Between atoms other than H it is C–O at 3.13 Å.", "No moments survive from a start with parallel spins.", "The band gap is indirect, from a point near k = (0.42, 0, 0.4) to Γ. The least direct gap lies at Γ. Here k is in the reciprocal axes of the conventional cell."]}, "run_times": {"relaxation_and_ground_state": ["The learned potential PET-MAD, first guess at the structure, which DFT may not use (68 atoms): 82 s on 4 vCPUs (AMD EPYC).", "r²SCAN+rVV10 single point, 2 runs (68 atoms, 16 k-points, spin-polarised): 13 to 23 s each on 16 vCPUs.", "r²SCAN+rVV10 relaxation, 4 runs (68 atoms): from 35 s (12 k-points, 10 steps) to 69 s (16 k-points, 13 steps) on 16 vCPUs (Intel Xeon), summing to 3.1 min.", "r²SCAN+rVV10 single point with band energies, 2 runs (68 atoms, 16 k-points): 37 s (bands at 24 k-points) and 73 s (bands at 60 k-points) on 16 vCPUs (Intel Xeon).", "Together these used 95 vCPU-minutes."]}}